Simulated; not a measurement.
{"formula": "CaLaAsSe", "space_group": "R3m", "property": "phonon spectrum", "method": {"name": "harmonic phonons by finite displacements in r²SCAN+rVV10", "program": "The DFT code for the forces and phonopy 4.13 for the interpolation, with our own scripts for the force constants and sums", "known_error": "In our tests of r²SCAN on insulators without moments, the highest optical frequency at Γ, without any longitudinal shift, was typically 1.3% from the measured one (91 crystals) and the entropy at 298 K 1.2% (62), with nine in ten within about 6 and 4%, but one soft polar mode was 30% too low."}, "notes": ["The force constants are from frozen waves at 8 distinct wavevectors, on a superlattice that is at least 17 Å across.", "The LO–TO splitting is from Born charges and ε∞ found by perturbation theory with r²SCAN.", "The optical frequencies at Γ are without the shift of the longitudinal modes.", "The sums over the modes are given whether or not the crystal survives to each temperature, and leave out anharmonicity and thermal expansion.", "An instability between the calculated wavevectors could be missed, as could a weak one to a uniform strain.", "The Debye temperature is that of a Debye spectrum with the same mean frequency, and can lie far from the usual one, which rests on the sound waves.", "The dispersion's lines are in the reciprocal axes of the conventional cell, and run from Γ up to the wave that doubles the primitive cell. A point with * is interpolated, which is least sure for the lowest branches, and can make a real mode imaginary. At ζ = 0 the longitudinal modes have their shift for that direction.", "Wavevectors q are in the reciprocal axes of the conventional cell."], "caution": "The crystal's structure or ground state is in some doubt; see the notes after the results.", "values": {"has_imaginary_modes": false, "highest_frequency_cm-1": 249, "optical_frequencies_at_gamma_cm-1": [108, 108, 134, 134, 143, 170, 170, 174, 216], "highest_longitudinal_frequency_at_gamma_cm-1": 248, "frequencies_at_zone_boundary_cm-1": {"q = (0, 0, 3/2)": [53, 53, 83, 89, 89, 123, 135, 135, 174, 174, 203, 249], "q = (0, 1/2, 1)": [74, 79, 106, 112, 124, 133, 134, 163, 168, 171, 187, 209], "q = (1/2, 0, 1/2)": [82, 89, 109, 115, 133, 135, 136, 159, 170, 171, 182, 201]}, "dispersion_cm-1": {"(ζ, 0, 0)": {"ζ = 0": [0, 0, 0, 108, 119, 134, 134, 143, 170, 174, 216, 235], "ζ = 3/8*": [76, 82, 108, 110, 127, 132, 136, 156, 171, 172, 184, 215], "ζ = 3/4": [55, 57, 85, 109, 123, 135, 137, 164, 170, 172, 196, 203], "ζ = 9/8*": [48, 55, 74, 93, 106, 131, 135, 145, 172, 173, 202, 237], "ζ = 3/2": [74, 79, 106, 112, 124, 133, 134, 163, 168, 171, 187, 209]}, "(ζ, ζ, 0)": {"ζ = 0": [0, 0, 0, 108, 119, 134, 134, 143, 170, 174, 216, 235], "ζ = 1/6*": [60, 74, 99, 112, 118, 133, 144, 147, 170, 174, 192, 220], "ζ = 1/4": [81, 91, 103, 120, 129, 132, 153, 155, 166, 181, 182, 197], "ζ = 1/3*": [86, 101, 106, 124, 129, 132, 153, 160, 164, 179, 182, 190], "ζ = 1/2": [74, 79, 106, 112, 124, 133, 134, 163, 168, 171, 187, 209]}, "(0, 0, ζ)": {"ζ = 0": [0, 0, 0, 108, 108, 134, 134, 162, 170, 170, 192, 248], "ζ = 3/8*": [18, 18, 26, 105, 105, 134, 134, 157, 171, 171, 195, 249], "ζ = 3/4*": [34, 34, 51, 100, 100, 135, 135, 145, 172, 172, 199, 249], "ζ = 9/8*": [48, 48, 72, 93, 93, 131, 135, 135, 174, 174, 202, 249], "ζ = 3/2": [53, 53, 83, 89, 89, 123, 135, 135, 174, 174, 203, 249]}}, "density_of_states": {"bin_width_cm-1": 20, "percent_of_modes": [0, 1, 3, 8, 9, 13, 20, 11, 17, 11, 5, 2, 0]}, "mean_frequency_cm-1": 137, "mean_frequency_by_element_cm-1": {"Ca": 168, "La": 112, "As": 147, "Se": 122}, "debye_temperature_of_the_mean_frequency_K": 263, "widest_gap_cm-1": 0, "zero_point_energy_meV_per_atom": 25.5, "vibrational_free_energy_meV_per_atom": {"50 K": 25, "100 K": 20, "200 K": -2, "298 K": -35, "600 K": -181, "1000 K": -435}, "vibrational_entropy_J_per_K_mol_atoms": {"50 K": 4.0, "100 K": 13.4, "200 K": 27.9, "298 K": 37.2, "600 K": 54.3, "1000 K": 67.0}, "isochoric_heat_capacity_J_per_K_mol_atoms": {"50 K": 8.8, "100 K": 18.0, "200 K": 22.9, "298 K": 24.0, "600 K": 24.7, "1000 K": 24.9}, "isochoric_specific_heat_at_298_K_J_per_g_K": 0.288, "mean_on_site_force_constant_N_per_m": {"Ca": 70, "La": 118, "As": 103, "Se": 73}, "rms_displacement_along_one_axis_at_298_K_Å": {"Ca": 0.096, "La": 0.083, "As": 0.086, "Se": 0.092}, "rms_displacement_along_one_axis_at_0_K_Å": {"Ca": 0.052, "La": 0.036, "As": 0.042, "Se": 0.044}, "rms_displacement_by_axis_at_298_K_Å": {"Ca": {"c": 0.091, "perpendicular to c": 0.098}, "La": {"c": 0.088, "perpendicular to c": 0.081}, "As": {"c": 0.089, "perpendicular to c": 0.084}, "Se": {"c": 0.09, "perpendicular to c": 0.092}}}, "structure": {"cell": {"a": 4.316, "c": 20.843}, "sites": [["Ca", "3a", 0, 0, 0], ["La", "3a", 0, 0, 0.4926], ["As", "3a", 0, 0, 0.7477], ["Se", "3a", 0, 0, 0.2493]], "relaxed_in": "r²SCAN+rVV10", "starting_structure": "a calculated one from the Alexandria database"}, "ground_state": {"method": "r²SCAN+rVV10", "program": "dft", "energy_above_hull_meV_per_atom": 67, "magnetic_order": "none"}, "notes_on_the_results": {"notes": ["The zone's boundary is listed only where a wave doubles the cell. The softest mode there has 67% of its kinetic energy on La and 22% on As, and moves the atoms mostly perpendicular to c. La moves furthest.", "The spectrum has no gap wider than 6 cm⁻¹.", "The remaining notes are on the crystal's structure and ground state.", "At its size, the gap in r²SCAN+rVV10 is typically 20 to 40% too narrow, by our tests, and can be under half the real one."]}, "run_times": {"this_property": ["r²SCAN+rVV10 single point, 9 runs (4 atoms, 256 k-points): 11 to 29 s each on 4 vCPUs, summing to 2.3 min.", "r²SCAN+rVV10 single point, 48 runs: from 8 s (8 atoms, 128 k-points) to 48 s (16 atoms, 64 k-points) on 16 vCPUs, summing to 12 min.", "r²SCAN DFPT permittivity and Born charges with their ground state (4 atoms, 196 k-points, further k-points of its own for the field's response): 36 s on 4 vCPUs (AMD EPYC).", "phonopy, phonon spectrum and thermal properties from given force constants (4 atoms): 2 s on 4 vCPUs (AMD EPYC).", "phonopy, phonon density of states from given force constants (4 atoms): 2 s on 4 vCPUs (AMD EPYC).", "phonopy, phonon dispersion from given force constants (4 atoms): 1 s on 4 vCPUs (AMD EPYC).", "Together these used 3.5 vCPU-hours."]}}